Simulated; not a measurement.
{"formula": "TbReB4", "space_group": "Pbam", "property": "plasma frequency and Fermi velocity", "method": {"name": "r²SCAN", "program": "Our DFT code and BoltzTraP2 26.3.1", "known_error": "In our tests on 28 metals, its plasma frequencies missed the measured ones by 13% in the median and were mostly too high, most of all in the magnets Fe and FeSn, at 1.7 and 2.6 times the measured."}, "notes": ["BoltzTraP2 interpolated the bands from 390 irreducible k-points. The sums over the Fermi surface are at 300 K, without spin–orbit coupling. The plasma frequency is Drude's, unscreened. All electrons are taken to have one mean free path λ, which isn't calculated. Correlations that make electrons heavier are left out.", "The remaining notes are on the crystal's structure and ground state.", "Tb is calculated as trivalent, with its 4f electrons held in the core, so their moment and levels are left out. Its PAW file is pslibrary's, regenerated with an added f projector that was set by agreement with VASP.", "The ground state's values with spin–orbit coupling are our DFT code's without it, plus the changes that VASP finds in r²SCAN, since our DFT code can't add it with our PAW files that hold 4f electrons in the core."], "values": {"plasma_frequency_eV": 2.44, "rms_fermi_velocity_1e5_m_per_s": 3.05, "resistivity_times_mean_free_path_1e-16_ohm_m2": 27.5, "lowest_plasma_frequency_eV": 1.85, "highest_plasma_frequency_eV": 2.87, "resistivity_times_mean_free_path_along_best_axis_1e-16_ohm_m2": 20.6, "resistivity_times_mean_free_path_along_worst_axis_1e-16_ohm_m2": 43.1}, "structure": {"cell": {"a": 5.972, "b": 11.553, "c": 3.616}, "sites": [["Tb", "4g", 0.1258, 0.1503, 0], ["Re", "4g", 0.1319, 0.4134, 0], ["B", "4h", 0.0234, 0.6916, 0.5], ["B", "4h", 0.1136, 0.5471, 0.5], ["B", "4h", 0.1375, 0.9685, 0.5], ["B", "4h", 0.214, 0.8156, 0.5]], "relaxed_in": "r²SCAN", "starting_structure": "a calculated one from the Materials Project"}, "ground_state": {"method": "r²SCAN", "program": "our DFT code", "energy_above_hull_meV_per_atom": 0, "magnetic_order_without_4f_moments": "none"}, "notes_on_the_results": {"notes": ["The plasma frequency is 2.87 eV along a, 2.49 along c and 1.85 along b, with a root mean square of 2.44. On their own k-mesh, these sums have 0.26 states per eV and atom at the Fermi level.", "The resistivity times λ is 20.6 × 10⁻¹⁶ Ω m² along a, 26.8 along c and 43.1 along b, with a harmonic mean of 27.5."]}, "run_times": {"this_property": ["Our DFT code, r²SCAN single point with band energies, 5 runs (24 atoms, 210 k-points): from 21 s (bands at 64 k-points) to 31 s (bands at 320 k-points) on 16 vCPUs (AMD EPYC), summing to 2.0 min.", "BoltzTraP2, band interpolation and Boltzmann transport, 3 runs (24 atoms, 6 bands): from 2 s (64 irreducible k-points) to 3 s (390 irreducible k-points) on 4 vCPUs (Intel Xeon), summing to 8 s.", "Together these used 33 vCPU-minutes."]}}